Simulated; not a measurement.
{"formula": "Y2NiIr3P4", "space_group": "P-4m2", "property": "plasma frequency and Fermi velocity", "method": {"name": "r²SCAN", "program": "The DFT code and BoltzTraP2 26.3.1", "known_error": "In our tests on 28 metals, its plasma frequencies missed the measured ones by 13% in the median and were mostly too high, most of all in the magnets Fe and FeSn, at 1.7 and 2.6 times the measured."}, "notes": ["BoltzTraP2 interpolated the bands from 798 irreducible k-points. The sums over the Fermi surface are at 300 K, without spin–orbit coupling. The plasma frequency is Drude's, unscreened. All electrons are taken to have one mean free path λ, which isn't calculated. Correlations that make electrons heavier are left out."], "structure": {"cell": {"a": 4.116, "c": 9.345}, "sites": [["Y", "2g", 0, 0.5, 0.2539], ["Ni", "1a", 0, 0, 0], ["Ir", "1b", 0.5, 0.5, 0], ["Ir", "2g", 0, 0.5, 0.6154], ["P", "1c", 0.5, 0.5, 0.5], ["P", "1d", 0, 0, 0.5], ["P", "2g", 0, 0.5, 0.8674]], "relaxed_in": "r²SCAN", "starting_structure": "a calculated one from the Alexandria database"}, "values": {"plasma_frequency_eV": 3.91, "rms_fermi_velocity_1e5_m_per_s": 4.75, "resistivity_times_mean_free_path_1e-16_ohm_m2": 16.3, "lowest_plasma_frequency_eV": 2.77, "highest_plasma_frequency_eV": 4.37, "resistivity_times_mean_free_path_along_best_axis_1e-16_ohm_m2": 13.1, "resistivity_times_mean_free_path_along_worst_axis_1e-16_ohm_m2": 31.5}, "ground_state": {"method": "r²SCAN", "program": "dft", "energy_above_hull_meV_per_atom": 86, "magnetic_order": "none"}, "notes_on_the_results": {"notes": ["The plasma frequency is 4.37 eV in the ab plane and 2.77 along c, with a root mean square of 3.91. On their own k-mesh, these sums have 0.41 states per eV and atom at the Fermi level.", "The resistivity times λ is 13.1 × 10⁻¹⁶ Ω m² in the ab plane and 31.5 along c, with a harmonic mean of 16.3."]}, "run_times": {"this_property": ["r²SCAN single point with band energies (10 atoms, 294 k-points, bands at 60 k-points): 17 s on 4 vCPUs (AMD EPYC).", "r²SCAN single point with band energies, 6 runs (10 atoms, 294 k-points): from 10 s (bands at 126 k-points) to 23 s (bands at 798 k-points) on 16 vCPUs (AMD EPYC), summing to 1.9 min.", "BoltzTraP2, band interpolation and Boltzmann transport, 4 runs (10 atoms, 6 bands): from 4 s (60 irreducible k-points) to 10 s (798 irreducible k-points) on 4 vCPUs (AMD EPYC), summing to 24 s.", "Together these used 33 vCPU-minutes."]}}